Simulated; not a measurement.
{"material": "amorphous SiO₂/largely crystalline HfO₂ with an oxide layer of 50% Sn and 50% Zr", "family": "dipole layers between amorphous silica and largely crystalline hafnia", "design": {"dopant": "Zr", "codopant": "Sn", "share": 50}, "added_cations_1e14_per_cm2": {"Sn": 3.63, "Zr": 3.63}, "method": "Learned potentials made this structure. NEP89 quenched the two films, and PET-MAD relaxed them, and then, with every mass set to 25 u, melted the middle of the stack at 5000 K, held it at 3200 K for 4.5 ps, cooled it to 1400 K in 9 ps and then to 100 K, and relaxed it. r²SCAN at 500 eV (PAW, Γ point, dipole correction) then relaxed it for up to 12 steps, towards 0.12 eV/Å. Atoms tagged 0 stayed where the potentials put them, and those tagged 2 moved as one body. The undoped stacks' and crystalline oxides' values were calculated beforehand in the DFT code, with the same PAW files. A threshold shift is the vacuum step of a blank, which is the same stack with a layer of HfO₂, less this stack's.", "check_against_measurements": "This method missed its check: for six elements, differences between mean shifts were 0.32 V off, where 0.25 was allowed and predicting no change gives 0.44. That supports a large change's direction, and not its size. The other quantities are unchecked. No measured shift was compared for Sn. No measured shift was compared for Zr.", "limits": "There is no silicon channel, gate metal or fixed charge, and the layer was put at the interface by hand. The potentials have no explicit long-range electrostatics. PET-MAD's energies favour large dipoles more than r²SCAN's do, so it probably exaggerates differences between layers. The slab's free faces can set its gap. The melt's height is fixed by an assumed volume for each oxide, which the added thickness mostly repeats.", "note": "This is one small glass. Its step scatters from glass to glass by 0.6 to 1.2 V, depending on the layer, so only the mean of many is a prediction. A state's shares are as the DFT code divides it among the atoms, and another division would give other shares.", "zero_of_the_shifts": "The blank only adds HfO₂ to HfO₂, which should shift nothing, yet its vacuum step lies 0.26 ± 0.05 V from that of the stack with no layer, for an unknown cause. So the zero of these shifts is unsure by about that much, and those from the blank were mostly more negative than the measured ones. This layer's mean shift is negative from the blank and positive from the stack with no layer, so the calculation doesn't show which way it moves a threshold.", "threshold_shift_of_all_cells_V": {"mean": -0.092, "standard_error": 0.066, "cells": 121, "mean_from_the_stack_with_no_layer": 0.193}, "r2SCAN": {"vacuum_step_hafnia_less_silica_eV": -0.591, "slab_gap_eV": 2.147, "highest_filled_state_shares": {"O": 0.95, "Si": 0.0, "Hf": 0.04, "Sn": 0.0, "Zr": 0.0}, "lowest_empty_state_shares": {"O": 0.56, "Si": 0.02, "Hf": 0.04, "Sn": 0.34, "Zr": 0.03}, "threshold_shift_V": -1.054, "largest_force_left_eV_per_angstrom": 1.999, "dopants": {"Sn": {"effective_coordination_number": 4.79, "oxygen_bond_angstrom": 2.024, "share_of_its_oxygens_on_Si": 0.32, "share_of_its_oxygens_on_Hf": 0.68}, "Zr": {"effective_coordination_number": 4.91, "oxygen_bond_angstrom": 2.061, "share_of_its_oxygens_on_Si": 0.38, "share_of_its_oxygens_on_Hf": 0.67}}, "Si_O_Si_bridges": 41, "oxygens_on_one_Si": 15, "O_O_bonds": 0}, "structure_from_the_learned_potentials": {"cell_angstrom": [10.5, 10.5, 29.0], "elements": "O O O O O O Si Si Si O O O Si O Si Si Si Si O O O O O Si O O O Si O O Si O O O Si O O O Si O O Si O O O O O Si Si O Si O O O O O Si O O Si O Si O Si Si Si O O Si O O O O Hf Hf O Hf Hf O O Hf O O O Hf O O O O O O O Hf O Hf O O O O O Hf Hf O O O Hf Hf Hf O Hf O Hf O O O Hf O Hf O O O O O Hf O O O O O Hf O O Hf O Hf O O O Hf O O Hf Hf O O Sn Sn O O O O O Zr O Zr Sn Sn O Zr O O O O O O O O Zr", "tags": "110011000000110100011000011101011011011011000001000010111000010101010111122221121222212121222121212221222112111121121212212111122212111111112212111111111111111111111111", "positions_angstrom": [[7.985, 7.178, 12.068], [2.043, 4.26, 12.396], [2.245, 6.961, 5.813], [9.739, 0.756, 5.026], [1.464, 1.111, 11.108], [7.665, 10.278, 9.51], [4.377, 3.445, 6.594], [8.325, 4.834, 6.374], [2.793, 5.748, 6.741], [3.972, 4.904, 5.962], [1.731, 2.239, 8.664], [9.006, 8.667, 5.354], [4.217, 9.834, 13.461], [2.654, 2.276, 13.956], [6.05, 4.673, 8.602], [8.035, 0.446, 10.975], [5.438, 9.182, 6.43], [8.047, 7.608, 6.151], [8.058, 1.578, 6.797], [3.566, 2.535, 10.77], [2.83, 5.863, 10.437], [2.16, 9.079, 7.563], [0.265, 2.458, 6.603], [9.608, 6.411, 8.385], [4.755, 3.789, 8.154], [6.948, 3.921, 9.674], [3.902, 6.381, 18.701], [0.437, 10.376, 11.021], [3.973, 8.956, 5.755], [8.315, 4.481, 11.77], [6.451, 1.424, 6.674], [7.459, 1.921, 11.178], [4.126, 5.499, 12.667], [10.213, 9.863, 7.233], [8.92, 5.98, 11.525], [10.338, 6.146, 12.317], [1.187, 9.284, 5.156], [5.434, 6.0, 9.37], [6.065, 4.696, 15.271], [9.506, 5.06, 7.487], [9.296, 6.115, 9.924], [2.605, 5.708, 12.023], [5.422, 9.258, 8.073], [1.712, 4.614, 7.213], [3.032, 2.526, 6.48], [6.487, 8.022, 6.024], [5.645, 2.652, 5.962], [3.933, 6.632, 9.52], [9.346, 2.083, 5.937], [3.34, 6.514, 8.054], [2.411, 8.58, 6.027], [6.914, 4.845, 7.221], [7.728, 10.002, 12.236], [8.411, 7.38, 7.76], [0.646, 9.432, 9.708], [5.829, 3.567, 12.149], [2.503, 1.626, 9.978], [0.404, 7.352, 8.156], [8.251, 6.157, 5.437], [1.647, 2.975, 7.235], [6.047, 0.08, 5.871], [3.916, 9.69, 10.51], [5.942, 1.275, 8.207], [7.132, 3.493, 11.237], [10.173, 9.781, 5.612], [6.13, 10.386, 9.032], [8.738, 3.546, 5.453], [5.421, 10.267, 10.474], [0.667, 8.96, 8.177], [2.268, 7.044, 12.903], [3.153, 0.193, 9.498], [0.941, 7.902, 15.256], [6.622, 9.864, 18.448], [2.013, 4.425, 22.442], [9.01, 4.419, 22.448], [0.261, 0.283, 22.15], [0.266, 7.008, 23.543], [5.744, 5.46, 18.613], [5.571, 1.816, 19.751], [7.264, 5.534, 22.163], [7.344, 0.248, 16.865], [7.264, 0.285, 22.157], [5.515, 5.864, 23.974], [0.245, 3.005, 21.959], [3.762, 1.755, 23.543], [2.376, 0.509, 16.31], [2.011, 0.615, 23.96], [2.409, 3.262, 16.384], [5.51, 3.053, 23.927], [1.619, 7.075, 19.965], [2.021, 8.308, 23.906], [3.78, 8.257, 21.954], [0.257, 1.756, 23.542], [1.331, 5.654, 17.767], [3.771, 7.01, 23.542], [8.561, 8.852, 17.337], [9.017, 8.306, 23.92], [5.004, 9.467, 20.313], [2.017, 5.868, 23.966], [2.005, 3.055, 23.909], [5.516, 9.67, 22.438], [0.402, 8.884, 19.591], [9.013, 0.61, 23.968], [3.766, 0.285, 22.148], [5.521, 8.306, 23.918], [7.416, 3.005, 19.762], [0.336, 7.765, 13.347], [5.516, 4.419, 22.45], [2.141, 9.534, 20.348], [4.753, 0.216, 18.799], [3.435, 9.864, 12.042], [0.391, 5.318, 19.504], [5.508, 0.61, 23.966], [5.345, 0.947, 16.828], [2.075, 4.25, 20.272], [7.26, 1.756, 23.55], [0.367, 0.294, 18.619], [9.012, 9.669, 22.441], [0.835, 8.44, 17.62], [9.019, 5.863, 23.972], [3.77, 3.006, 21.961], [9.099, 7.85, 14.516], [3.768, 5.532, 22.158], [3.849, 1.854, 15.602], [5.328, 8.565, 13.273], [3.296, 6.753, 15.785], [8.017, 1.923, 17.974], [9.004, 3.053, 23.926], [7.258, 3.003, 21.965], [2.014, 9.674, 22.434], [9.044, 9.558, 20.289], [0.262, 5.531, 22.157], [3.461, 7.983, 19.876], [7.438, 3.882, 15.492], [1.05, 1.812, 17.698], [8.989, 4.238, 20.361], [9.406, 5.604, 16.582], [9.598, 7.098, 19.225], [3.776, 3.052, 19.864], [5.654, 4.272, 20.315], [0.26, 8.256, 21.957], [7.268, 7.01, 23.549], [8.902, 3.699, 16.922], [7.27, 8.254, 21.96], [7.43, 4.357, 18.299], [9.832, 7.514, 16.51], [4.268, 6.963, 14.076], [3.335, 9.01, 14.546], [5.498, 5.395, 16.636], [4.679, 0.76, 13.999], [6.093, 6.084, 14.342], [2.995, 1.536, 18.854], [7.451, 8.579, 13.526], [7.254, 9.884, 15.108], [3.926, 3.263, 12.618], [0.959, 3.398, 14.541], [7.875, 8.356, 19.253], [3.911, 8.135, 10.102], [3.067, 5.208, 17.107], [3.605, 9.06, 18.057], [9.594, 0.692, 10.859], [6.426, 7.126, 19.33], [0.419, 9.417, 12.317], [0.04, 3.489, 18.371], [4.835, 3.623, 14.833], [10.216, 2.246, 16.118], [4.245, 3.908, 18.176], [2.403, 8.946, 16.417]]}, "structure_after_r2SCAN": {"cell_angstrom": [10.5, 10.5, 29.0], "elements": "O O O O O O Si Si Si O O O Si O Si Si Si Si O O O O O Si O O O Si O O Si O O O Si O O O Si O O Si O O O O O Si Si O Si O O O O O Si O O Si O Si O Si Si Si O O Si O O O O Hf Hf O Hf Hf O O Hf O O O Hf O O O O O O O Hf O Hf O O O O O Hf Hf O O O Hf Hf Hf O Hf O Hf O O O Hf O Hf O O O O O Hf O O O O O Hf O O Hf O Hf O O O Hf O O Hf Hf O O Sn Sn O O O O O Zr O Zr Sn Sn O Zr O O O O O O O O Zr", "tags": "110011000000110100011000011101011011011011000001000010111000010101010111122221121222212121222121212221222112111121121212212111122212111111112212111111111111111111111111", "positions_angstrom": [[8.857, 7.102, 12.177], [1.819, 4.094, 12.725], [2.245, 6.961, 5.813], [9.739, 0.756, 5.026], [1.453, 1.153, 11.106], [7.661, 10.266, 9.506], [4.377, 3.445, 6.594], [8.325, 4.834, 6.374], [2.793, 5.748, 6.741], [3.972, 4.904, 5.962], [1.731, 2.239, 8.664], [9.006, 8.667, 5.354], [4.387, 9.734, 13.396], [3.096, 2.01, 13.641], [6.05, 4.673, 8.602], [8.011, 0.347, 11.01], [5.438, 9.182, 6.43], [8.047, 7.608, 6.151], [8.058, 1.578, 6.797], [3.568, 2.605, 10.696], [2.642, 5.738, 10.474], [2.16, 9.079, 7.563], [0.265, 2.458, 6.603], [9.608, 6.411, 8.385], [4.755, 3.789, 8.154], [7.069, 3.926, 9.61], [4.163, 6.054, 18.471], [0.42, 10.414, 11.008], [3.973, 8.956, 5.755], [8.637, 4.309, 11.692], [6.451, 1.424, 6.674], [7.386, 1.834, 11.228], [3.835, 5.362, 12.602], [10.213, 9.863, 7.233], [9.372, 5.74, 11.445], [10.971, 5.897, 11.933], [1.187, 9.284, 5.156], [5.338, 5.895, 9.479], [6.28, 4.709, 14.918], [9.506, 5.06, 7.487], [9.373, 5.979, 9.866], [2.139, 5.63, 12.058], [5.422, 9.258, 8.073], [1.712, 4.614, 7.213], [3.032, 2.526, 6.48], [6.487, 8.022, 6.024], [5.645, 2.652, 5.962], [3.803, 6.52, 9.588], [9.346, 2.083, 5.937], [3.34, 6.514, 8.054], [2.411, 8.58, 6.027], [6.914, 4.845, 7.221], [7.737, 9.751, 12.162], [8.411, 7.38, 7.76], [0.612, 9.474, 9.698], [6.053, 3.806, 12.033], [2.512, 1.622, 9.964], [0.404, 7.352, 8.156], [8.251, 6.157, 5.437], [1.647, 2.975, 7.235], [6.047, 0.08, 5.871], [3.893, 9.622, 10.524], [5.942, 1.275, 8.207], [7.33, 3.448, 11.14], [10.173, 9.781, 5.612], [6.125, 10.378, 9.028], [8.738, 3.546, 5.453], [5.404, 10.195, 10.462], [0.667, 8.96, 8.177], [2.238, 7.054, 12.936], [3.14, 0.169, 9.538], [0.909, 8.276, 15.0], [6.913, 9.646, 18.343], [2.295, 4.139, 22.127], [9.292, 4.133, 22.133], [0.544, -0.002, 21.835], [0.549, 6.722, 23.228], [6.03, 5.204, 18.253], [5.825, 1.56, 19.463], [7.546, 5.248, 21.848], [7.64, -0.098, 16.721], [7.546, -0.001, 21.842], [5.798, 5.579, 23.659], [0.528, 2.719, 21.644], [4.045, 1.47, 23.228], [2.696, 0.603, 15.999], [2.294, 0.33, 23.645], [2.66, 3.178, 15.964], [5.792, 2.767, 23.612], [1.89, 6.704, 19.755], [2.304, 8.023, 23.591], [4.062, 7.972, 21.64], [0.54, 1.471, 23.227], [1.529, 5.218, 17.587], [4.053, 6.725, 23.227], [8.803, 8.603, 17.243], [9.299, 8.02, 23.605], [5.278, 9.128, 20.022], [2.299, 5.583, 23.651], [2.287, 2.769, 23.594], [5.799, 9.384, 22.123], [0.678, 8.386, 19.375], [9.295, 0.324, 23.653], [4.048, -0.001, 21.833], [5.803, 8.021, 23.603], [7.674, 2.738, 19.466], [0.239, 7.736, 13.178], [5.798, 4.134, 22.136], [2.388, 9.215, 20.021], [5.015, -0.08, 18.591], [3.46, 9.853, 12.073], [0.619, 4.948, 19.294], [5.79, 0.324, 23.651], [5.634, 0.688, 16.65], [2.349, 3.918, 19.941], [7.543, 1.471, 23.235], [0.937, -0.259, 17.823], [9.294, 9.384, 22.126], [1.133, 7.783, 17.434], [9.302, 5.577, 23.657], [4.053, 2.72, 21.647], [9.139, 7.501, 14.496], [4.051, 5.246, 21.843], [4.359, 1.74, 15.427], [5.366, 8.414, 13.022], [3.224, 6.557, 15.545], [8.35, 1.631, 17.485], [9.286, 2.768, 23.611], [7.541, 2.717, 21.65], [2.297, 9.388, 22.12], [9.4, 9.339, 19.974], [0.545, 5.245, 21.842], [3.714, 7.68, 19.607], [7.67, 3.935, 15.098], [1.525, 1.55, 17.504], [9.254, 3.92, 20.014], [9.717, 5.379, 16.348], [9.781, 6.746, 19.124], [4.097, 2.867, 19.554], [5.942, 4.013, 19.962], [0.543, 7.97, 21.642], [7.551, 6.724, 23.234], [9.126, 3.514, 16.528], [7.552, 7.969, 21.645], [7.657, 4.036, 17.93], [10.01, 7.311, 16.331], [4.196, 6.914, 13.886], [3.601, 8.936, 14.584], [5.722, 5.386, 16.289], [5.074, 0.575, 13.922], [6.154, 6.1, 13.966], [3.213, 1.32, 18.641], [7.457, 8.276, 13.478], [7.392, 9.509, 14.955], [4.202, 3.342, 12.437], [1.53, 2.977, 14.316], [8.096, 8.076, 19.214], [3.812, 8.047, 10.161], [3.261, 5.061, 16.878], [3.79, 8.852, 17.78], [9.558, 0.716, 10.937], [6.67, 6.844, 19.006], [0.42, 9.428, 12.285], [0.208, 3.045, 17.944], [5.102, 3.551, 14.543], [10.46, 2.372, 15.259], [4.532, 3.589, 17.726], [2.371, 9.042, 16.322]]}, "run_times": ["melt and quench of 2 cells with the learned potential PET-MAD, 64 runs (168 atoms): 2,034 to 7,077 s each on 4 vCPUs (AMD EPYC, Intel Xeon).", "r²SCAN relaxation, 127 runs (168 atoms): 129 to 1,223 s each on 16 vCPUs (AMD EPYC, Intel Xeon).", "HSE06 single point, 4 runs (168 atoms): 592 to 696 s each on 16 vCPUs (AMD EPYC, Intel Xeon)."]}